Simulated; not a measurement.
{"formula": "Ta3SBr7", "space_group": "Cm", "property": "point defect", "of": {"defect": "Se on Br's site", "site": ["Br", "4b", 0.1819, 0.2534, 0.2686]}, "method": {"name": "r²SCAN+rVV10 supercell at one k-point, searched from several starting structures in PBEsol, corrected for its size, and set against HSE06's band edges", "program": "VASP 6.6.1, with our DFT code for the band edges and the permittivity, our DFT code for the search for higher spins, and pydefect 0.10.1 for the correction", "known_error": "Twenty-four acceptors' levels were 0.26 eV from measured ones on average, and mostly too deep; formation energies were 0.5 eV off for Schottky and Frenkel pairs, nearly all in halides, and a like calculation of neutral oxygen vacancies was 0.8 eV off."}, "notes": ["Charges from +1 to −1 were calculated, in a supercell of 55 atoms whose images lie 11.3 Å apart. There, at one mean-value k-point, away from Γ, VASP relaxed ten defect structures with PBEsol, and then, with r²SCAN+rVV10, the best at each charge that the defect held. A relaxation stops, often at its first step in the second functional, once it is predicted to gain under 4 meV more in the first or 8 meV in the second, and that gain is counted. One that runs out of steps may have up to 50 meV left. The size correction (after Kumagai and Oba) uses a static permittivity of 4.7 to 8.7 by axis. Of three sites it is on the one that is lowest at a charge of −1, by 0.00 and 0.51 eV in PBEsol. Its other charges were started only there, and on another site its levels may differ. Of the five sites that Br has, only three were calculated.", "Only the nearest neighbours are listed, so longer bonds may be left out."], "caution": "Some of these results are doubtful; see the notes after them.", "values": {"host_band_gap_eV": 1.58, "stable_charges": null, "transition_levels": [{"charges": "+1/0", "above_valence_band_eV": null, "below_conduction_band_eV": null}, {"charges": "0/-1", "above_valence_band_eV": 0.93, "below_conduction_band_eV": 0.66}], "formation_energy_with_fermi_level_at_valence_band_top_eV": {"+1": null, "0": 0.35, "-1": 1.28}, "formation_energy_with_fermi_level_in_mid_gap_eV": 0.35, "growth_for_these_energies": {"favours_the_defect": "most", "chemical_potentials_from_elements_at_0_K_eV": {"Se": -0.95, "Br": -1.08}, "in_equilibrium_with": ["Br₂ gas at 1000 K and 1 bar", "solid Ta₃S₅ (structure by analogy)", "solid Ta₃SeBr₇ (structure by analogy)"]}, "unpaired_electrons": {"+1": null, "0": 1, "-1": 0}, "capture_of_a_carrier": {"charge_before": -1, "captures": "hole", "zero_phonon_line_eV": 0.93, "relaxation_energy_eV": null, "mean_phonon_energy_meV": null, "huang_rhys_factor": null, "classical_barrier_to_nonradiative_capture_eV": null, "emission_peak_if_radiative_eV": null, "emission_width_at_300_K_eV": null}}, "structure": {"cell": {"a": 12.271, "b": 7.081, "c": 8.775, "beta": 133.88}, "sites": [["Ta", "2a", 0, 0, 0], ["Ta", "4b", 0.2015, 0.2007, 0.0014], ["S", "2a", -0.0016, 0, 0.7253], ["Br", "2a", 0.4367, 0, 0.2709], ["Br", "2a", 0.5209, 0, 0.7766], ["Br", "2a", 0.91, 0, 0.2203], ["Br", "4b", 0.1819, 0.2534, 0.2686], ["Br", "4b", 0.2736, 0.2463, 0.7758]], "relaxed_in": "r²SCAN+rVV10", "starting_structure": "a calculated one from the Materials Project"}, "ground_state": {"method": "r²SCAN+rVV10", "program": "our DFT code", "energy_above_hull_meV_per_atom": 0, "magnetic_order": "none"}, "notes_on_the_results": {"notes": ["Aligned by the mean electrostatic potential, HSE06's valence-band top lies 0.31 eV below r²SCAN+rVV10's, and its conduction-band bottom 0.28 eV above r²SCAN+rVV10's, whose gap is 0.99 eV with the supercell's settings. These values leave out spin–orbit coupling, which hardly changes the ground state's gap. Unless it is said below, a deep level stays put while those edges move, so its depth changes by that edge's shift.", "At a charge of −1, it has 2 Ta at 2.45 Å, where Br had 2 Ta at 2.54 Å. At a charge of 0, with one unpaired electron and 80% of the atoms' spin on two Ta, it has 2 Ta at 2.45 Å, where Br had 2 Ta at 2.54 Å. At a charge of +1, it has 2 Ta at 2.44 to 2.47 Å, where Br had 2 Ta at 2.54 Å.", "Where a closed shell's last filled and first empty orbitals lay close in energy and were at least partly localised, our DFT code relaxed it in r²SCAN+rVV10 both without spin and as a triplet. For the charge of +1, where they lay 0.08 eV apart, the triplet puts a hole into the valence band, and so isn't counted as a state of the defect; its total energy is 0.12 eV lower than the closed shell's. With the true, wider gap the defect might hold such a triplet, so the spin at +1 is unsure in r²SCAN+rVV10. No state with opposed spins and no net moment was sought.", "At a charge of −1 the defect can capture a hole from the valence-band top, which frees 0.93 eV. The energy that the atoms then give to phonons is uncertain, since before they move the captured carrier may lie partly in a band, so it isn't given, and nor is what follows from it. Any error in HSE06's gap passes into these energies.", "This method gives each carrier all of its band edge's move from r²SCAN to HSE06, or none of it, though a carrier may really take a part. Carriers that several atoms near the defect share are given none, which may leave the calculated state too low at a charge of +1 and 0. So the energy at a charge of +1 turns on that, and isn't settled. That leaves the list of stable charges and the level (+1/0) unsettled.", "These numbers aren't settled, and are only for information. The charges that came out stable are +1, 0 and −1. With the Fermi level at the valence-band top, the formation energy came out at 0.32 eV at a charge of +1. Counted from the valence-band top, the runs put the level (+1/0) at 0.03 eV.", "Br₂ is taken as no richer than at 1000 K and 1 bar, and all else is at 0 K. With the Fermi level less than 0.31 eV below the conduction-band bottom its energy is below zero, so it would form until it had pushed the Fermi level back.", "The remaining notes are on the crystal's structure and ground state.", "At its size, the gap in r²SCAN+rVV10 is typically 20 to 40% too narrow, by our tests, and can be under half the real one."]}, "run_times": {"this_property": ["Our DFT code, r²SCAN single point, 2 runs (11 atoms): 7 s (32 k-points) and 19 s (162 k-points) on 4 vCPUs (AMD EPYC).", "Our DFT code, r²SCAN single point with band energies (11 atoms, 32 k-points, bands at 77 k-points): 11 s on 16 vCPUs (AMD EPYC).", "Our DFT code, r²SCAN single point with band energies, 2 runs (11 atoms, 32 k-points): 10 s (bands at 15 k-points) and 14 s (bands at 31 k-points) on 4 vCPUs (AMD EPYC).", "Our DFT code, HSE06 single point with band energies (11 atoms, 4×4×4 k-mesh, bands at 3 k-points): 2.9 min on 16 vCPUs (Intel Xeon).", "Our DFT code, r²SCAN single point with band energies (11 atoms, 4×4×4 k-mesh, bands at 4 k-points): 16 s on 4 vCPUs (Intel Xeon).", "Our DFT code, r²SCAN DFPT Γ-point phonons, permittivity and Born charges with their ground state (11 atoms, 100 k-points, further k-points of its own for the field's response): 1.9 min on 16 vCPUs (Intel Xeon).", "pydefect, finite-size charge corrections, 12 runs: 2 to 4 s each on 4 vCPUs (AMD EPYC), summing to 33 s.", "Our DFT code, r²SCAN+rVV10 relaxation of a supercell's atoms, to compare its spins, 2 runs (55 atoms, 1 k-point): 2.9 min (3 steps) and 4.5 min (spin-polarised, 6 steps) on 4 vCPUs (Intel Xeon).", "Its runs, timed or not, include those on the perfect crystal, and any on an element, but not those behind its hull of competing phases."]}}